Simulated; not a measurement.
{"material": "amorphous Be₀.₉Hf₀.₁O₁.₁ on GaN", "family": "amorphous insulators on GaN and silicon carbide", "design": {"channel": "GaN", "host": "Be", "guest": "Hf", "share": 0.1, "nitrogen": 0}, "what": "one cell of amorphous Be₀.₉Hf₀.₁O₁.₁", "formula": "Be60Hf7O74", "method": "Quenched from the melt with the learned potential PET-MAD, which also gave the vibrations, and relaxed with its cell in r²SCAN (our DFT code). The gap with vibrations is from one snapshot, so its difference from the gap at rest is noisy. A gap is at Γ. It passes over one filled level for every 20 anions, and up to as many empty ones that are spread over fewer than ten atoms. The optical permittivity is from r²SCAN in VASP.", "check_against_measurements": {"summary": "Barriers for holes were compared with 18 photoemission values from three groups, mostly of simple oxides on GaN. A change of insulator within one group's values was 0.63 eV off, against 1.03 eV for predicting no change, but among the metal oxides alone it was hardly better than predicting no change. Barriers for electrons failed the same check (1.6 eV off, no better than no change), and oxynitrides, the interface's own dipole and the other properties are unchecked.", "properties": {"barrier for holes": {"bar": "missed, with an error in a change of 0.63 eV, where 0.5 was allowed and predicting no change gives 1.03", "least_change_taken_as_resolved": "0.65 eV"}}, "failed": {"barrier for electrons": "an error in a change of 1.63 eV, against a bar of 0.50 and 1.60 for predicting no change"}}, "known_limit": "Against 12 measured cases on GaN and SiC, ten of this method's conduction edges were within about 0.8 eV, as often high as low. MgO's was about 3 eV too low, and that of an oxide of Al and Ti 1.5 eV too high. So a change in the barrier for electrons between insulators was no better than predicting none.", "caveats": ["By our own rule, a cell is partly crystallised if its cations' strongest Bragg peak is over half a perfect crystal's. Glassy ones have 0.15 to 0.4 of it, and some lie between.", "The hybrid's gaps of these glasses can miss those of real films by about 2 eV either way. Silica's is 9.9 eV against a measured 8.9 (Afanas'ev and Stesmans, 2000), and MgO's barriers on GaN are 2.3 eV for holes and 0.1 for electrons, against a measured 1.2 and 2.8 (Supardan and colleagues, 2019)."], "quench_ps": 14.7, "partly_crystallised": false, "density_g_cm3": 3.709, "optical_permittivity_zz": 2.888, "gap_ev": {"r2scan": 5.371, "hse06": 6.512, "dielectric_dependent_pbe0": 8.222, "dielectric_dependent_pbe0_with_vibrations": 7.757}, "cations": {"Be": {"anions_around": 3.433, "median_bond_angstrom": 1.589}, "Hf": {"anions_around": 6.286, "median_bond_angstrom": 2.114}}, "largest_force_left_ev_angstrom": 0.036, "structure_from_learned_potential": {"lattice_angstrom": [[10.991, 0.0, 0.0], [0.0, 10.991, 0.0], [0.0, 0.0, 10.991]], "sites_fractional": [["O", 0.6503, 0.1856, 0.1298], ["O", 0.691, 0.8896, 0.7992], ["O", 0.1491, 0.6783, 0.2344], ["O", 0.5452, 0.8625, 0.1775], ["Be", 0.316, 0.3332, 0.2425], ["Be", 0.5381, 0.5842, 0.6656], ["O", 0.3937, 0.5454, 0.6905], ["Be", 0.3612, 0.399, 0.6929], ["Be", 0.515, 0.2804, 0.1159], ["O", 0.9054, 0.2032, 0.769], ["O", 0.546, 0.7724, 0.9492], ["Hf", 0.9757, 0.264, 0.9313], ["O", 0.7581, 0.5818, 0.9639], ["Be", 0.0548, 0.6755, 0.6016], ["O", 0.3328, 0.8189, 0.0782], ["O", 0.364, 0.76, 0.568], ["O", 0.523, 0.9456, 0.6231], ["O", 0.1189, 0.1506, 0.5622], ["Be", 0.793, 0.205, 0.6627], ["Be", 0.9735, 0.8904, 0.927], ["O", 0.2823, 0.9761, 0.4563], ["Be", 0.6681, 0.9617, 0.6558], ["Be", 0.6957, 0.8648, 0.1831], ["Hf", 0.2484, 0.377, 0.0002], ["Be", 0.8535, 0.6875, 0.0148], ["O", 0.2518, 0.5763, 0.433], ["Hf", 0.8174, 0.7725, 0.7113], ["Be", 0.4378, 0.7047, 0.0182], ["O", 0.7878, 0.3193, 0.9451], ["O", 0.1505, 0.2773, 0.8885], ["O", 0.5881, 0.3956, 0.0695], ["Be", 0.6087, 0.4087, 0.6432], ["Be", 0.503, 0.754, 0.2602], ["Be", 0.2228, 0.4411, 0.4236], ["Be", 0.4474, 0.1415, 0.3117], ["O", 0.5577, 0.7219, 0.6996], ["Be", 0.6273, 0.0636, 0.062], ["O", 0.3878, 0.5957, 0.9344], ["O", 0.606, 0.7292, 0.3785], ["O", 0.5031, 0.6341, 0.1424], ["Be", 0.3136, 0.1463, 0.1089], ["O", 0.8809, 0.2144, 0.5392], ["O", 0.3681, 0.7435, 0.3039], ["O", 0.5888, 0.5144, 0.5378], ["Be", 0.6915, 0.8367, 0.4343], ["O", 0.7438, 0.3525, 0.6525], ["Be", 0.2241, 0.0517, 0.566], ["Be", 0.4246, 0.0278, 0.8948], ["O", 0.4546, 0.2696, 0.2456], ["O", 0.1041, 0.9104, 0.9601], ["Be", 0.9518, 0.1753, 0.3191], ["Be", 0.5949, 0.5845, 0.4085], ["O", 0.9575, 0.0079, 0.6551], ["O", 0.9732, 0.5254, 0.2697], ["O", 0.6648, 0.3056, 0.352], ["O", 0.069, 0.1029, 0.294], ["O", 0.4681, 0.5309, 0.3469], ["Be", 0.2753, 0.8652, 0.5367], ["O", 0.8501, 0.6965, 0.3941], ["Be", 0.9954, 0.4038, 0.3686], ["O", 0.4021, 0.2432, 0.0258], ["Be", 0.2511, 0.7821, 0.2097], ["O", 0.4884, 0.3252, 0.6177], ["Be", 0.7785, 0.9185, 0.9211], ["O", 0.2494, 0.7212, 0.7744], ["Be", 0.9858, 0.1329, 0.584], ["Be", 0.4237, 0.9379, 0.135], ["Be", 0.8406, 0.9842, 0.3295], ["Be", 0.324, 0.6662, 0.6695], ["O", 0.1913, 0.9159, 0.6469], ["O", 0.1615, 0.536, 0.9085], ["O", 0.1881, 0.9042, 0.2533], ["Be", 0.2638, 0.6307, 0.8798], ["O", 0.892, 0.0025, 0.8927], ["O", 0.2536, 0.0488, 0.0336], ["Hf", 0.7737, 0.4628, 0.8212], ["Be", 0.4492, 0.5072, 0.8368], ["Be", 0.9126, 0.0651, 0.7735], ["O", 0.7045, 0.5462, 0.3071], ["Be", 0.7123, 0.1967, 0.2686], ["Be", 0.9474, 0.4048, 0.1773], ["Be", 0.5746, 0.8796, 0.032], ["O", 0.3125, 0.3455, 0.3877], ["Be", 0.1159, 0.0413, 0.02], ["O", 0.5891, 0.4874, 0.7743], ["Be", 0.5841, 0.7914, 0.82], ["O", 0.8245, 0.1207, 0.3016], ["Be", 0.2575, 0.9115, 0.9837], ["Hf", 0.4965, 0.1275, 0.6309], ["Be", 0.0899, 0.2012, 0.1906], ["Be", 0.3677, 0.6343, 0.3903], ["Be", 0.8725, 0.5609, 0.368], ["O", 0.0367, 0.4014, 0.0609], ["O", 0.7521, 0.7257, 0.1583], ["O", 0.2237, 0.2514, 0.1599], ["Be", 0.2565, 0.8623, 0.7665], ["Be", 0.828, 0.3409, 0.531], ["O", 0.8044, 0.602, 0.7049], ["O", 0.381, 0.0457, 0.2329], ["O", 0.9586, 0.9109, 0.3567], ["O", 0.9931, 0.3005, 0.2668], ["O", 0.0928, 0.4141, 0.464], ["O", 0.4762, 0.1388, 0.8211], ["O", 0.7094, 0.9452, 0.0496], ["Be", 0.7177, 0.3158, 0.069], ["Be", 0.0497, 0.9058, 0.6536], ["O", 0.7274, 0.9069, 0.3176], ["Be", 0.7546, 0.407, 0.3139], ["Be", 0.0238, 0.5206, 0.982], ["Hf", 0.6685, 0.5509, 0.1168], ["O", 0.9606, 0.4611, 0.8518], ["Be", 0.7407, 0.6965, 0.3026], ["Be", 0.4178, 0.5413, 0.2079], ["O", 0.0863, 0.5539, 0.662], ["O", 0.7974, 0.3945, 0.169], ["Be", 0.0754, 0.5156, 0.7935], ["O", 0.7381, 0.8599, 0.5676], ["Be", 0.2165, 0.229, 0.6221], ["O", 0.9772, 0.632, 0.0554], ["O", 0.8668, 0.7915, 0.9153], ["O", 0.995, 0.779, 0.6781], ["O", 0.0712, 0.7196, 0.4685], ["O", 0.3816, 0.3753, 0.843], ["O", 0.336, 0.9273, 0.8561], ["O", 0.3206, 0.4565, 0.1611], ["O", 0.4917, 0.1588, 0.4425], ["Be", 0.2837, 0.9786, 0.3185], ["O", 0.0272, 0.1451, 0.061], ["Be", 0.4311, 0.2498, 0.8873], ["Be", 0.1281, 0.4409, 0.5935], ["O", 0.688, 0.1053, 0.6601], ["Be", 0.486, 0.813, 0.6182], ["Hf", 0.494, 0.3488, 0.4255], ["O", 0.2337, 0.3649, 0.6434], ["O", 0.8571, 0.4287, 0.4255], ["O", 0.3175, 0.1341, 0.6386], ["O", 0.4996, 0.0075, 0.0188], ["Be", 0.9599, 0.7819, 0.4053], ["Be", 0.0365, 0.6214, 0.1821], ["Be", 0.0736, 0.9663, 0.2991], ["Be", 0.1529, 0.6564, 0.3737]]}, "structure_after_r2scan": {"lattice_angstrom": [[11.108, 0.088, -0.099], [0.088, 11.081, -0.031], [-0.099, -0.031, 10.819]], "sites_fractional": [["O", 0.6509, 0.1864, 0.1274], ["O", 0.6887, 0.8871, 0.8021], ["O", 0.1499, 0.6783, 0.2345], ["O", 0.5435, 0.8608, 0.1809], ["Be", 0.3194, 0.3335, 0.2418], ["Be", 0.5369, 0.584, 0.6666], ["O", 0.394, 0.5463, 0.6885], ["Be", 0.3629, 0.4006, 0.6915], ["Be", 0.5169, 0.2811, 0.1139], ["O", 0.9023, 0.1995, 0.7706], ["O", 0.5449, 0.7719, 0.9497], ["Hf", 0.9769, 0.2671, 0.9288], ["O", 0.7581, 0.5833, 0.9654], ["Be", 0.0575, 0.6792, 0.6047], ["O", 0.333, 0.8201, 0.0768], ["O", 0.362, 0.7652, 0.5691], ["O", 0.5236, 0.9453, 0.6213], ["O", 0.1164, 0.1558, 0.5667], ["Be", 0.7895, 0.2034, 0.6623], ["Be", 0.9735, 0.8882, 0.9281], ["O", 0.2788, 0.9802, 0.4553], ["Be", 0.6672, 0.9613, 0.6591], ["Be", 0.6927, 0.8616, 0.1889], ["Hf", 0.2481, 0.3753, 0.9981], ["Be", 0.8546, 0.6836, 0.0142], ["O", 0.2546, 0.5767, 0.4365], ["Hf", 0.8195, 0.7738, 0.7146], ["Be", 0.4361, 0.7072, 0.0166], ["O", 0.7897, 0.3232, 0.945], ["O", 0.1491, 0.2797, 0.8829], ["O", 0.5881, 0.3963, 0.0691], ["Be", 0.6069, 0.4073, 0.6469], ["Be", 0.5021, 0.7521, 0.2614], ["Be", 0.2281, 0.4417, 0.4246], ["Be", 0.4475, 0.1427, 0.3106], ["O", 0.5548, 0.7213, 0.6984], ["Be", 0.6262, 0.0627, 0.0627], ["O", 0.3855, 0.5991, 0.9324], ["O", 0.6071, 0.729, 0.3834], ["O", 0.5019, 0.6338, 0.142], ["Be", 0.3143, 0.1455, 0.1079], ["O", 0.8768, 0.214, 0.5398], ["O", 0.3683, 0.7413, 0.3038], ["O", 0.5872, 0.512, 0.5395], ["Be", 0.6879, 0.8396, 0.4376], ["O", 0.7418, 0.3524, 0.6531], ["Be", 0.2213, 0.0559, 0.5671], ["Be", 0.4207, 0.0271, 0.8946], ["O", 0.4576, 0.2697, 0.2447], ["O", 0.1047, 0.9108, 0.9568], ["Be", 0.9527, 0.1705, 0.3099], ["Be", 0.5938, 0.584, 0.4108], ["O", 0.9586, 0.0104, 0.6529], ["O", 0.9774, 0.523, 0.2713], ["O", 0.6707, 0.3066, 0.3543], ["O", 0.0704, 0.0994, 0.2896], ["O", 0.4676, 0.5314, 0.3467], ["Be", 0.2732, 0.8697, 0.5355], ["O", 0.8539, 0.6927, 0.3976], ["Be", 0.9981, 0.3975, 0.369], ["O", 0.4013, 0.2419, 0.0253], ["Be", 0.2517, 0.7815, 0.2092], ["O", 0.4895, 0.3247, 0.6193], ["Be", 0.777, 0.9155, 0.9246], ["O", 0.2447, 0.7197, 0.7704], ["Be", 0.9844, 0.1365, 0.5868], ["Be", 0.4237, 0.937, 0.1363], ["Be", 0.8395, 0.9828, 0.329], ["Be", 0.3253, 0.6679, 0.6673], ["O", 0.1882, 0.9182, 0.6456], ["O", 0.1605, 0.5357, 0.9081], ["O", 0.1884, 0.9039, 0.2496], ["Be", 0.2603, 0.6302, 0.878], ["O", 0.8883, 0.996, 0.8905], ["O", 0.2542, 0.0504, 0.0282], ["Hf", 0.7733, 0.4654, 0.8205], ["Be", 0.448, 0.5084, 0.8381], ["Be", 0.9095, 0.0621, 0.7733], ["O", 0.6983, 0.5441, 0.3102], ["Be", 0.7146, 0.1972, 0.2683], ["Be", 0.9469, 0.4049, 0.1768], ["Be", 0.5737, 0.8788, 0.0329], ["O", 0.3183, 0.3471, 0.3887], ["Be", 0.118, 0.0416, 0.0151], ["O", 0.5883, 0.4884, 0.7777], ["Be", 0.5841, 0.7902, 0.8197], ["O", 0.8266, 0.1183, 0.2969], ["Be", 0.2584, 0.9117, 0.9814], ["Hf", 0.496, 0.126, 0.6297], ["Be", 0.0939, 0.2006, 0.1896], ["Be", 0.3676, 0.6325, 0.3892], ["Be", 0.8888, 0.5603, 0.377], ["O", 0.0376, 0.4019, 0.0622], ["O", 0.7475, 0.7229, 0.1655], ["O", 0.2257, 0.2511, 0.1608], ["Be", 0.2542, 0.8601, 0.7644], ["Be", 0.8246, 0.3398, 0.5299], ["O", 0.8026, 0.6055, 0.7065], ["O", 0.3784, 0.0476, 0.2324], ["O", 0.9584, 0.9081, 0.3498], ["O", 0.9928, 0.2969, 0.2648], ["O", 0.099, 0.4142, 0.4598], ["O", 0.4734, 0.1365, 0.8222], ["O", 0.707, 0.9426, 0.0532], ["Be", 0.7179, 0.319, 0.0678], ["Be", 0.0487, 0.9074, 0.6533], ["O", 0.7255, 0.9099, 0.3227], ["Be", 0.7564, 0.4101, 0.3162], ["Be", 0.0243, 0.5189, 0.9821], ["Hf", 0.6667, 0.5522, 0.1177], ["O", 0.9602, 0.4612, 0.8498], ["Be", 0.7399, 0.6883, 0.3097], ["Be", 0.4182, 0.5413, 0.2052], ["O", 0.0807, 0.554, 0.6601], ["O", 0.7982, 0.3968, 0.1704], ["Be", 0.0729, 0.5154, 0.7926], ["O", 0.7384, 0.8618, 0.5709], ["Be", 0.2167, 0.2331, 0.6219], ["O", 0.9775, 0.6293, 0.056], ["O", 0.8675, 0.7897, 0.9198], ["O", 0.9949, 0.7821, 0.6802], ["O", 0.0735, 0.7214, 0.4692], ["O", 0.3832, 0.3768, 0.8435], ["O", 0.3355, 0.9256, 0.8529], ["O", 0.3224, 0.4556, 0.1591], ["O", 0.4965, 0.159, 0.4412], ["Be", 0.2797, 0.9831, 0.3156], ["O", 0.0311, 0.1463, 0.0556], ["Be", 0.4308, 0.2495, 0.8862], ["Be", 0.1293, 0.4436, 0.5921], ["O", 0.6866, 0.1046, 0.6633], ["Be", 0.4854, 0.814, 0.6162], ["Hf", 0.4992, 0.3504, 0.4251], ["O", 0.2354, 0.3684, 0.6429], ["O", 0.8621, 0.4295, 0.4282], ["O", 0.3181, 0.1377, 0.6349], ["O", 0.4984, 0.0064, 0.0204], ["Be", 0.9601, 0.7814, 0.4038], ["Be", 0.0392, 0.6181, 0.1836], ["Be", 0.0728, 0.9631, 0.2944], ["Be", 0.1557, 0.6571, 0.3758]]}, "run_times": ["r²SCAN and HSE06 on the channel's crystal in our DFT code (4 atoms): 11 s on 16 vCPUs (Intel Xeon).", "melt, quench and vibrations of the glass with PET-MAD, 6 runs (141 atoms): 4,063 to 6,472 s each on 4 vCPUs (AMD EPYC).", "r²SCAN relaxation of the glass in our DFT code, 6 runs (141 atoms): 141 to 442 s each on 16 vCPUs (AMD EPYC, Intel Xeon).", "levels of the glass in our DFT code, once with HSE06 and twice with dielectric-dependent PBE0, 6 runs (141 atoms): 190 to 374 s each on 16 vCPUs (AMD EPYC).", "melt and quench of the insulator on the channel with PET-MAD, 10 runs (324 atoms): 1,219 to 5,759 s each on 16 vCPUs (AMD EPYC, Intel Xeon).", "r²SCAN relaxation of the stack in our DFT code, 10 runs (414 atoms): 370 to 693 s each on 16 vCPUs (AMD EPYC, Intel Xeon)."]}